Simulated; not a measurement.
{"formula": "LaAlO3", "space_group": "R-3c", "property": "relaxed structure and ground state", "method": {"name": "r²SCAN0", "program": "dft", "in_general": "The crystal is relaxed with density functional theory in a plane-wave PAW code, using r²SCAN0, a hybrid of r²SCAN with a quarter of exact exchange, with spin. DFT starts from a learned potential's guess (PET-MAD or PET-OMat) where that lies near the starting structure, and from the starting structure too where the guess goes far. A few collinear magnetic orders are tried wherever a moment survives, and the relaxation keeps the starting symmetry unless such an order lowers it. All this is at 0 K, for perfectly ordered crystals, without zero-point energy, spin–orbit coupling, a Hubbard U or long-range dispersion forces. Here r²SCAN relaxes each crystal first and searches its magnetic orders. r²SCAN0 then relaxes it again on a coarser k-mesh, and its energy is corrected to the usual mesh by the change that r²SCAN shows between the two. In HSE06, where we tested it, that leaves an error of about 2 meV per atom in an insulator, and up to 20 in a metal. Where both functionals give a crystal no moments and a gap of over 0.15 eV, and r²SCAN shows that the coarser mesh displaces its structure, that is corrected in the same way."}, "structure": {"cell": {"a": 5.338, "c": 13.04}, "sites": [["La", "6a", 0, 0, 0.25], ["Al", "6b", 0, 0, 0], ["O", "18e", 0.473, 0, 0.25]], "relaxed_in": "r²SCAN0", "starting_structure": "a measured one from the Crystallography Open Database", "before_relaxation": {"space_group": "R-3c", "cell": {"a": 5.36, "c": 13.086}, "sites": [["La", "6a", 0, 0, 0.25], ["Al", "6b", 0, 0, 0], ["O", "18e", 0.4719, 0, 0.25]]}}, "values": {"volume_Å3_per_atom": 10.73, "density_g_per_cm3": 6.62, "formation_energy_eV_per_atom": -3.706, "band_gap_eV": 6.42, "least_direct_gap_eV": 6.47, "magnetic_order": "none"}, "measured": ["Measured at an unlisted temperature: a = 5.360 Å and c = 13.086 Å (Journal of Physics: Condensed Matter 12, 349, 2000; COD 1521190). The relaxed volume is 1.2% smaller. In the measured cell, the relaxed fractional coordinates put every atom within 0.01 Å of its measured place."], "notes_on_the_results": {"notes": ["Relaxed LaAlO₃: space group R-3c, 10 atoms in the primitive cell, 10.73 Å³ per atom, 6.62 g/cm³", "Neighbours: La has 12 O (3 at 2.52, 6 at 2.67 and 3 at 2.81 Å) [LaO₁₂ cuboctahedron]. Al has 6 O at 1.89 Å [AlO₆ octahedron]. O has 2 Al at 1.89 Å (171° apart) and 4 La (1 at 2.52, 2 at 2.67 and 1 at 2.81 Å). The shortest La–Al distance is 3.26 Å, La–La 3.77 Å and Al–Al 3.77 Å.", "Formation energy: −3.706 eV per atom, from double hcp La (space group P6_3/mmc), fcc Al (space group Fm-3m) and O₂ molecules.", "Magnetism: no moments.", "r²SCAN had relaxed the crystal to 10.91 Å³ per atom.", "Band gap (r²SCAN0): 6.42 eV, indirect, from the zone-boundary point k = (0, 0.5, 1) to Γ. The least direct gap is 6.47 eV, at Γ. On this structure r²SCAN's gap is 4.37 eV, and its least direct gap is 4.41 eV. Here k is in the reciprocal axes of the conventional cell."]}, "run_times": {"this_calculation": ["r²SCAN single point, 4 runs (10 atoms): from 3 s (3×3×3 k-mesh) to 11 s (108 k-points, spin-polarised) on 4 vCPUs, summing to 24 s.", "r²SCAN relaxation (10 atoms, 108 k-points, 6 steps): 8 s on 4 vCPUs (Intel Xeon).", "r²SCAN0 relaxation (10 atoms, 3×3×3 k-mesh, 5 steps): 25 s on 16 vCPUs (Intel Xeon).", "r²SCAN single point with band energies, 2 runs (10 atoms, 108 k-points): 3 s (bands at 8 k-points) and 4 s (bands at 66 k-points) on 4 vCPUs (AMD EPYC).", "r²SCAN0 single point with band energies (10 atoms, 4×4×4 k-mesh, bands at 1 k-point): 8 s on 16 vCPUs (AMD EPYC).", "Together these used 11 vCPU-minutes."]}}